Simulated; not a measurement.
{"formula": "NiPdTe2", "space_group": "P-1", "property": "optical response and colour of a metal", "method": {"name": "r²SCAN", "program": "dft", "known_error": "In our tests on 21 metals, its reflectance near 633 nm missed the measured one by 4 percentage points in the median, but by 19 to 28 in copper, TiN and AuAl₂, and in an earlier test by 38 in VN."}, "notes": ["The spectrum is that of independent particles, without local fields or spin–orbit coupling. The free electrons' damping isn't calculated, but taken as 0.1 eV. The transitions between bands are smeared by 0.1 eV, and their lifetimes, which would smooth peaks and dips, are left out.", "A reflectance is a flat surface's at normal incidence, and the colour is that of its mirror reflection in daylight. They and ε are means over polarisations. The film is free-standing and has that mean ε, and the sunlight is AM1.5G. The sphere is far smaller than the wavelength, and a value for a range is a mean over photon energy.", "The lowest plasmon is taken as the first energy at which ε₁ rises through zero with an ε₂ under 2, or under 5 if that zero is sharp. The strongest peak of energy loss can lie far higher. Over 8 eV ε₁ often grazes zero, so the plasmon can be many eV wide, and another zero could have counted. Its energy hasn't been tested against measurement."], "values": {"unscreened_plasma_energy_of_free_electrons_eV": 3.65, "least_unscreened_plasma_energy_over_polarisations_eV": 2.8, "polarisation_of_plasmon_and_onset": "in the direction in which the crystal conducts best", "lowest_plasmon_eV": 17.1, "interband_onset_eV": null, "reflectance_percent": {"450 nm": 42, "550 nm": 53, "633 nm": 60, "650 nm": 61}, "permittivity_at_633_nm": {"ε1": -6.6, "ε2": 13}, "interband_ε2": {"0.5 eV": 57, "0.75 eV": 41, "1 eV": 33, "1.25 eV": 28, "1.5 eV": 23, "2 eV": 13, "3 eV": 6.2, "5 eV": 7.3}, "plasmonic_quality_−ε1/ε2_at_633_nm": 0.5, "colour_CIELAB": {"L*": 78, "a*": 1, "b*": 13, "C*": 13}, "sunlight_absorbed_by_an_opaque_piece_percent": 42, "daylight_through_a_10_nm_film_percent": 38, "width_of_hyperbolic_range_eV": 0.0, "absorption_of_a_small_sphere_in_water_um2_per_um3": {"400 to 700 nm": 28, "700 to 1350 nm": 5.7}, "mean_interband_ε2_from_800_to_2500_nm": 35}, "structure": {"cell": {"a": 4.145, "b": 6.368, "c": 6.88, "alpha": 87.07, "beta": 93.07, "gamma": 78.75}, "sites": [["Ni", "2i", 0.193, 0.5878, 0.9367], ["Pd", "1a", 0, 0, 0], ["Pd", "1h", 0.5, 0.5, 0.5], ["Te", "2i", 0.0502, 0.3057, 0.7104], ["Te", "2i", 0.3986, 0.2301, 0.2013]], "relaxed_in": "r²SCAN", "starting_structure": "a calculated one from the Alexandria database"}, "ground_state": {"method": "r²SCAN", "program": "dft", "energy_above_hull_meV_per_atom": 105, "magnetic_order": "none"}, "notes_on_the_results": {"notes": ["The free electrons' plasma energy is 3.65 eV (4.2 at 18° from a, 3.8 at 13° from c and 2.8 at 27° from b). The plasmon is given for light polarised in the direction in which the crystal conducts best. That polarisation's ε₁ first rises through zero at 3.11 eV, but with an ε₂ of 6.6 that is too damped to count as a plasmon. The lowest zero that is sharp, or has little loss, is the plasmon at 17.10 eV.", "Up to 8 eV, the mean ε₂ of the transitions between bands has a local peak of 8.3 at 4.5 eV. For light polarised in the direction in which the crystal conducts best, the ε₂ of the transitions between bands is already over 1 at 0.3 eV, the lowest energy that is looked at, so no onset is given. A clear window, in which it stays under 1 just above the plasmon, is looked for only where the plasmon lies under 5 eV.", "At 633 nm, by axis, ε is −11 + 11i at 17° from c, −4.8 + 14i at 4° from a and −4.3 + 14i at 21° from b. Depending on the polarisation, the reflectance runs from 55 to 68%, a contrast of 13 points.", "Between 0.5 and 5 eV, a small sphere of it in water absorbs with its most prominent peak at 2.80 eV, where its cross-section for each volume is 40 μm² per μm³ and ε is −0.79 + 4.9i for the polarisation that absorbs most. By 5 eV that cross-section has risen further, to 58. The sphere's plasmon needs ε₁ near −3.5 and a small ε₂.", "From 4.47 eV to 6.37 eV, ε₁ is negative for one polarisation and positive for another, and that is the widest of several such stretches. But to count as hyperbolic it has to be larger in size than ε₂ in both, and no such range is 0.05 eV wide. Within that stretch it comes nearest at 4.96 eV, where ε is −1.4 + 6.8i at 48° from c and 2.4 + 7.5i at 22° from a."]}, "run_times": {"this_property": ["r²SCAN single point with independent-particle optics (8 atoms, 352 k-points, 141 bands, k·p interpolation between the k-points): 54 s on 16 vCPUs (AMD EPYC)."]}}